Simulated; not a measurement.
{"material": "amorphous Si₆₃B₃₇ oxide", "nominal_atomic_percent": {"B": 13.14, "O": 64.48, "Si": 22.38}, "how_its_cells_were_made": "The learned potential PET-MAD-S 1.6 cooled 6 melts of about 101 atoms (starting temperature 4400 to 4500 K) at 120 K/ps, with its pressure corrected to DFT's, to 45% of their starting temperature, and then to 300 K in a few ps. VASP, in r²SCAN+rVV10 without spin, then relaxed each glass's atoms and volume at 0 K. Springs kept the hot anions from pairing. So fast a quench leaves more disorder than a real glass has, and the composition may really crystallise or unmix.", "caution": "Some of these results are doubtful; see the notes after them.", "cells": 6, "density": {"method": "The volume that VASP's r²SCAN+rVV10 gave after the learned potential's quench.", "known_error": "It was 4% from the measured density (root mean square) in 45 oxide glasses and dense films.", "g_per_cm3": 2.08}, "thermal_conductivity": {"method": "Calculated by the harmonic theory of Allen and Feldman, in r²SCAN+rVV10 without spin, by our plane-wave PAW DFT code. That relaxed each cell's atoms again at its volume, to 0.003 eV/Å, and found its force constants by perturbation theory, at 500 eV and Γ. They were interpolated to 4×4×4 wavevectors, with the long-ranged forces of the Born charges. A mode's diffusivity sums its couplings to the others by the heat flux, and we gave that sum's delta function a Gaussian's standard deviation of 1.6 to 1.8 meV, which is four spacings of the lower half of the modes. The modes have Bose–Einstein statistics, and the structure is frozen at every temperature. Anharmonicity, the long free paths of sound waves, any electrons' heat and a film's interfaces are left out.", "known_error": "It usually reads low, and it failed its check on films. For about 55 bulk oxide glasses at room temperature, it gave a median 0.8 of the measured value, and 0.65 to 1.1 for eight in ten. About a quarter of those were measured as diffusivities, which we multiplied by our own heat capacities. For 19 oxide and nitride films the median was 0.8 too, but that range was 0.5 to 1.6, and it predicted the changes between one laboratory's films no better than assuming none. In–Zn and In–Ga–Zn oxides read 0.45 to 0.75, and no oxide of Hf or Zr could be checked. Other temperatures are nearly unchecked, and the cold values can be much lower still, as Si₃N₄'s was at 100 K.", "numerical_tests": "In tests on three to fourteen oxide cells each, other k-points, a higher cutoff or HSE06 moved the value at 300 K by under 2%. Twice the atoms moved Al₂O₃'s by 2%, and SiO₂'s by −1 ± 8%. VASP's force constants, with our own sum, agreed within 3% in two cells.", "cautions": ["Some of these results are doubtful; see the notes after them."], "at_300_k_w_per_m_k": 0.774, "its_standard_error_over_the_cells": 0.01, "by_cell_at_300_k_w_per_m_k": {"1": 0.752, "2": 0.801, "3": 0.802, "4": 0.734, "5": 0.814, "6": 0.745}, "thermal_diffusivity_at_300_k_mm2_per_s": 0.48, "by_temperature_w_per_m_k": {"100 K": 0.392, "150 K": 0.535, "200 K": 0.638, "250 K": 0.715, "300 K": 0.774, "400 K": 0.86, "500 K": 0.918, "600 K": 0.957}, "notes_on_the_results": {"cautions": ["In cells 4 and 5, some interpolated modes away from Γ are imaginary, and are left out."]}}, "minimum_thermal_conductivity": {"method": "Cahill and Pohl's formula, for comparison, with the speeds of sound from Voigt's averages of VASP's r²SCAN+rVV10 elastic constants. For those a learned potential proposed how the ions follow a strain.", "known_error": "For about 75 oxides and nitrides, the value at 300 K was a median 1.0 times the measured one, and 0.7 to 1.6 for eight in ten. Such cells' Young's moduli average about a fifth under the measured ones, so the speeds are probably a tenth low.", "longitudinal_and_transverse_speeds_km_per_s": [4.98, 2.85], "at_300_k_w_per_m_k": 0.91, "at_high_temperature_w_per_m_k": 1.0}, "thermodynamics": {"method": "Our harmonic sums over the same r²SCAN+rVV10 modes of our DFT code, at constant volume.", "known_error": "They weren't checked against measurements. They leave out anharmonicity, expansion, the glass transition and the configurational entropy.", "heat_capacity_j_per_g_k": {"100 K": 0.287, "150 K": 0.436, "200 K": 0.565, "250 K": 0.678, "300 K": 0.775, "400 K": 0.929, "500 K": 1.04, "600 K": 1.12}, "vibrational_entropy_at_300_k_j_per_k_and_mole_of_atoms": 13.9, "zero_point_energy_mev_per_atom": 114.0}, "vibrations": {"method": "Our sums over the same harmonic r²SCAN+rVV10 modes and Allen–Feldman diffusivities of our DFT code, with the cells pooled. A participation ratio is 1 where all atoms share a mode's energy equally.", "known_error": "They weren't checked against measurements. In four cells of various glasses, VASP's wavenumbers agreed within about 5 cm⁻¹ (root mean square). So small a cell describes the lowest band poorly, and overstates a localised mode's participation ratio.", "columns": ["per cent of the modes", "their mean diffusivity in mm²/s", "per cent of the conductivity at 300 K", "their mean participation ratio at Γ", "per cent of the infrared intensity at Γ, by the Born charges of every cell"], "by_wavenumber_per_cm": {"0 to 100": [7.3, 0.796, 21.4, 0.44, 0.0], "100 to 200": [10.8, 0.661, 25.4, 0.45, 0.1], "200 to 300": [9.9, 0.56, 18.4, 0.44, 0.4], "300 to 400": [10.9, 0.438, 14.2, 0.45, 2.2], "400 to 500": [10.1, 0.321, 8.4, 0.43, 6.3], "500 to 600": [5.9, 0.249, 3.2, 0.36, 3.2], "600 to 700": [7.3, 0.277, 3.5, 0.25, 3.2], "700 to 800": [5.7, 0.317, 2.5, 0.3, 2.6], "800 to 900": [5.1, 0.154, 0.9, 0.21, 4.0], "900 to 1000": [4.8, 0.101, 0.4, 0.17, 7.3], "1000 to 1100": [6.2, 0.149, 0.6, 0.15, 22.3], "1100 to 1200": [6.1, 0.204, 0.6, 0.17, 15.2], "1200 to 1300": [2.2, 0.12, 0.1, 0.09, 6.6], "1300 to 1400": [4.3, 0.256, 0.3, 0.12, 18.1], "1400 to 1500": [3.2, 0.302, 0.2, 0.11, 8.2], "1500 to 1600": [0.2, 0.147, 0.0, 0.02, 0.1], "2000 to 2100": [0.1, 0.008, 0.0, 0.02, 0.2]}}, "dielectric_response": {"method": "Perturbation theory in r²SCAN+rVV10 by our DFT code, on a shifted 2×2×2 mesh, with the ions' part from the harmonic modes at Γ. One soft mode can dominate that part in a cell, so these are medians over every cell.", "known_error": "These weren't themselves checked against measurements. In 356 oxide cells both constants were a median 2% above those of a method in VASP, whose static constant erred by about 25% against measured oxides. That one was 1.6 to 1.8 times too high for five of nine films with much La or Zr, and only 0.4 to 0.6 of the four highest measured constants, those of Nb₂O₅, SrTa₂O₆, LaLuO₃ and a bismuth borate.", "electronic_dielectric_constant": 2.11, "static_dielectric_constant": 3.58, "mean_born_charges_e": {"B": 2.22, "O": -1.57, "Si": 3.21}}, "notes_on_the_results": {"caution": ["In these cells, as last relaxed in r²SCAN+rVV10 by our DFT code, boron has only two neighbours within 2 Å at 1 of 80 sites. The learned potential's fast quench often leaves such atoms, which a real glass needn't have. In r²SCAN+rVV10, cells with them typically have a harmonic mode at 1,800 to 2,100 cm⁻¹, which cells without them lack."]}, "run_times": ["r²SCAN+rVV10 relaxation, perturbation theory with a field and Allen–Feldman sums in our DFT code, 6 runs (96 to 104 atoms): 285 to 499 s each on 16 vCPUs (AMD EPYC)."]}